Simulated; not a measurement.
{"formula": "Ti3FeCo4", "space_group": "P4/mmm", "property": "magnetocrystalline anisotropy and orbital moments", "method": {"name": "r²SCAN with spin–orbit coupling, in the projected form, by second variation, summed by tetrahedra", "program": "dft", "known_error": "On 20 ferromagnetic metals in our tests, given their measured structures and orders, it had the measured easy direction for 16 and the anisotropy constant within a factor of two for 10, but another order can reverse its sign. r²SCAN has no unique form for spins that can tilt. On 60 random magnets with small cells, in the DFT code but with smearing, older PAW data and coarser k-meshes, the spin–orbit part in its multicollinear form, which we trust less, differed from the projected form's by a median of 21%, and had the other sign for 6. In the projected form, second variation came within 10% of self-consistent runs for 56 of the 58 of those that had both."}, "notes": ["The anisotropy is for 0 K, and includes the dipolar energy. We haven't tested the orbital moments against measurements.", "An element's sites are numbered as they come in the structure.", "The remaining notes are on the crystal's structure and ground state.", "r²SCAN puts the magnetic metals Cr, Fe and Co too low in energy beside many of their compounds, so one that has been made can seem unstable, most of all where that element is among its competing phases.", "r²SCAN can give a metal moments that are too large, or that the real one lacks, and can choose the wrong order."], "values": {"anisotropy_constant_MJ_per_m3": -0.51, "anisotropy_energy_meV_per_magnetic_atom": -0.066, "easy_plane_at_right_angles_to": "c", "direction_is_clear_of_the_k_point_error": true, "field_that_turns_it_out_of_the_plane_T": 1.5, "spin_magnetisation_T": 0.84, "orbital_moments_μB": {"spins along c": {"Ti1": -0.012, "Ti2": -0.012, "Fe": 0.051, "Co1": 0.042, "Co2": 0.055}, "spins along a": {"Ti1": -0.012, "Ti2": -0.014, "Fe": 0.052, "Co1": 0.043, "Co2": 0.055}}}, "structure": {"cell": {"a": 2.958, "c": 11.766}, "sites": [["Ti", "1a", 0, 0, 0], ["Ti", "2g", 0, 0, 0.2558], ["Fe", "1b", 0, 0, 0.5], ["Co", "2h", 0.5, 0.5, 0.1284], ["Co", "2h", 0.5, 0.5, 0.3841]], "relaxed_in": "r²SCAN", "starting_structure": "a calculated one from the Alexandria database"}, "ground_state": {"method": "r²SCAN", "program": "dft", "energy_above_hull_meV_per_atom": 9, "magnetic_order": "ferromagnetic"}, "notes_on_the_results": {"notes": ["Spin–orbit coupling is added to the collinear state by second variation. In r²SCAN the spin moments within atomic spheres are Ti1 −0.28, Ti2 −0.31, Fe 3.16, Co1 1.42, Co2 1.67 μB. The magnetic atoms are taken to be those of Fe, Co1 and Co2.", "The spins lie in the plane at right angles to c. Along c they cost 0.066 meV per magnetic atom more, so K = −0.51 MJ/m³.", "In meV per magnetic atom, the energy along a less that along c is made of −0.0335 from spin–orbit coupling in second variation with smearing, −0.0004 from removing the smearing and −0.0323 from the dipolar fields between the atoms (without a sample's shape). Half the change in each element's spin–orbit energy is Ti +0.0022, Fe −0.0057, Co −0.0295. That splits what two elements cause together equally between them, and would add up to the first part if second order were exact.", "Orbital moments are means over a site's atoms, projected on orthogonalised (Löwdin) atomic orbitals, in second variation, and positive where parallel to the atom's spin.", "As a magnet it has no easy axis, and so no magnetic hardness.", "The dipolar part is summed over the spin density of the run without spin–orbit coupling. It leaves out each atom's field on itself, taking an atom to be all the points that lie nearest to it. With touching spheres as the atoms, it would be −0.0322 meV per magnetic atom, in place of −0.0323.", "In its projected form, r²SCAN sees the spin density only along the direction that is being tested, so a tilt of the spins away from that direction has no exchange field.", "The finest k-mesh has 3,200 points. The directions' energies are summed on it by tetrahedra, which have no smearing but converge more slowly with the k-mesh. The density, the spin and orbital moments and the elements' shares have a Gaussian smearing of 0.1 eV. The PAW data and the cutoff, of 561 eV, are the defaults of the DFT code."]}, "run_times": {"this_property": ["r²SCAN single point (8 atoms, 400 k-points, spin-polarised): 13 s on 4 vCPUs (Intel Xeon).", "NumPy and SciPy, dipolar sum over the spin density: 2 s on 4 vCPUs (Intel Xeon).", "r²SCAN single point with force-theorem magnetic anisotropy, continued from the converged state (8 atoms, 400 k-points, 3,200-point k-mesh for the non-self-consistent bands, spin-polarised): 1.9 min on 4 vCPUs (Intel Xeon).", "Together these used 8.4 vCPU-minutes."]}}